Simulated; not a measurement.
{"formula": "CeHgSbO", "space_group": "P4/nmm", "property": "refractive index and optical absorption", "method": {"name": "r²SCAN by independent particles, moved to HSE06's gap, without excitons, local fields, phonons or spin–orbit coupling", "program": "dft"}, "notes": ["Coordinates of k are in the reciprocal axes of the conventional cell.", "The remaining notes are on the crystal's structure and ground state.", "r²SCAN leaves the 4f electron of trivalent Ce at the Fermi level, which can make an insulator a metal. A partly filled 4f shell has several states in r²SCAN, and a calculation can end in one that is up to 0.1 eV per atom above the lowest.", "Beside the open 4f shell of trivalent Ce, Eu or Yb, the gap in r²SCAN usually opens at the 4f levels, and was 4 to 8 times too narrow in our tests on five oxides.", "r²SCAN can choose the wrong magnetic order, or give one to a crystal that really has none."], "caution": "Some of these results are doubtful; see the notes after them.", "structure": {"origin_choice": 2, "cell": {"a": 4.32, "c": 9.779}, "sites": [["Ce", "2c", 0.25, 0.25, 0.3893], ["Hg", "2a", 0.75, 0.25, 0], ["Sb", "2c", 0.25, 0.25, 0.7967], ["O", "2b", 0.75, 0.25, 0.5]], "relaxed_in": "r²SCAN", "starting_structure": "a guess, made by putting other elements into a known structure and scaling its cell"}, "values": {"refractive_index_at_589_nm": null, "onset_of_direct_absorption_at_1_per_μm_eV": null}, "ground_state": {"method": "r²SCAN", "program": "dft", "energy_above_hull_meV_per_atom": 133, "magnetic_order": "ferromagnetic", "kind_of_order_is_decided_in_this_method": false}, "notes_on_the_results": {"notes": ["The unshifted direct gap is under 0.15 eV. The dipoles grow as one over that gap, and a shift doesn't shrink them, so the absorption near the edge can be far too high. So none of the figures in these notes is given as a value.", "Optical spectrum by independent particles, in the DFT code with r²SCAN, without excitons, local fields, phonons or spin–orbit coupling. Every transition is moved up by 0.35 eV, which makes the least direct gap 0.49 eV, as in HSE06. The band gap in HSE06 is 0.45 eV, and without phonons nothing is absorbed between the two.", "The transition across r²SCAN's least direct gap, at a point near k = (0.04, 0, 0.07), is weak: its Kane energy 2|p|²/m is 0.17 eV, as a mean over polarisations (0.26 across c and 0.01 along c). That is summed over the 2 transitions within about 0.03 eV of the lowest. The first one at that point whose mean Kane energy is 1 eV or more lies 0.33 eV higher.", "Averaged over polarisations, absorption reaches 1 per μm (10⁴ cm⁻¹) at 0.72 eV, which is 0.27 eV above the band gap of 0.45 eV, and 10 per μm at 1.04 eV. At 589 nm (2.10 eV) it is 25 per μm.", "Some polarisation reaches 1 per μm at 0.49 eV, and at 0.77 eV all of them do, a spread of 0.28 eV. By axis, it is first reached at 0.52 eV across c and 0.75 eV along c. In between, the strongest absorption falls back to 1.4 per μm, at 0.62 eV.", "Up to 7 eV, the mean ε₂, smoothed by 0.1 eV, has peaks of 8.1 at 1.1 eV and 23 at 3.1 eV.", "With the ions held, the mean permittivity is 17.25 in the static limit, for a long-wave index of 4.15 and a birefringence of 0.254. At 589 nm the mean refractive index is 4.55 (4.54 across c and 4.58 along c), with a birefringence of 0.094. That photon's energy lies above the direct gap, so the index there is the real part of a complex one, and can change fast with the wavelength. The mean index doesn't rise from 656 nm to 486, where it is 4.53 and 4.38, so it has no Abbe number.", "Sunlight (AM1.5G) offers 66.8 mA/cm² above the band gap of 0.45 eV, of which a film 500 nm thick on a mirror, with no reflection at its front, absorbs 62.5. With only the radiative loss of a perfect absorber with that gap, the film's efficiency would be 11.2%.", "The shift exceeds the gap that it corrects, so the strength of the absorption near the edge is uncertain. In a magnet one shift for all transitions is crude, and those within an ion's own shell, which colour many such crystals, are missing. Its magnetic order, with its orbitals, has less symmetry than the given structure, and so adds to any difference between polarisations. Domains, or warmth, would average that part out. If p, d or f levels of Hg and Sb form a band edge, spin–orbit coupling mixes them, which can brighten a weak or forbidden transition, though not one that parity forbids, and can shrink the spread between polarisations. r²SCAN misplaces the f levels of Ce, so the transitions from or to them are unreliable.", "The order of its spins splits polarisations that the given structure makes alike, so the spread of the onsets is unsure, and the birefringence may owe something to that order.", "The remaining notes are on the crystal's structure and ground state.", "A distortion to a lower symmetry strains the crystal by up to 1.6% and shifts atoms by up to 0.06 Å, which is averaged out in the structure that is given."], "on_the_method": {"known_error": "Our tests don't cover a spectrum that fails its checks."}}, "run_times": {"this_property": ["HSE06 single point with band energies, 5 runs (8 atoms, 50 k-points, spin-polarised): from 3.7 min to 18 min (both of those: bands at 11 k-points) on 16 vCPUs, summing to 46 min.", "PBEsol+U single point, 2 runs (8 atoms, 18 k-points, spin-polarised): 6 to 47 s each on 4 vCPUs (AMD EPYC).", "PBEsol+U search for the lowest filling of the orbitals (8 atoms, 18 k-points, spin-polarised, light settings): 13 s on 4 vCPUs (AMD EPYC).", "r²SCAN single point with independent-particle optics, 2 runs (8 atoms, 210 k-points, spin-polarised): 2.4 min (1 k-point for the optics, 35 empty bands) and 5.2 min (59 empty bands, k·p interpolation between the k-points) on 16 vCPUs (AMD EPYC).", "Together these used 14 vCPU-hours."]}}